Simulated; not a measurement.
{"formula": "Sr5AlI5", "space_group": "C2/m", "property": "electric field gradients and quadrupole couplings", "method": {"name": "r²SCAN+rVV10", "program": "dft", "known_error": "In our tests on 74 crystals, 83 quadrupole couplings of various elements lay typically 10% from the measured ones, and within 25% four times in five, though small ones can be far off."}, "notes": ["The gradients are for atoms at rest. Vzz is the tensor's principal value of largest size. A coupling is the size of eQVzz/h, for the isotope's tabulated quadrupole moment Q (Stone, IAEA, INDC(NDS)-0833, 2021). A site's number counts its element's sites in the structure's order.", "Spin–orbit coupling is left out, which can move the gradients at and beside I. In our tests it moved some heavy elements' by next to nothing, and Bi's in Bi₂Se₃ by over half."], "caution": "The crystal's structure or ground state is in some doubt; see the notes after the results.", "values": {"sites": {"Sr1": {"Vzz_1e21_V_per_m2": -14.4, "asymmetry": 0.1, "isotope": "87Sr", "quadrupole_coupling_size_MHz": 106, "highest_NQR_line_MHz": 17.7}, "Sr2": {"Vzz_1e21_V_per_m2": -5.75, "asymmetry": 0.09, "isotope": "87Sr", "quadrupole_coupling_size_MHz": 42.4, "highest_NQR_line_MHz": 7.07}, "Sr3": {"Vzz_1e21_V_per_m2": -6.06, "asymmetry": 0.01, "isotope": "87Sr", "quadrupole_coupling_size_MHz": 44.7, "highest_NQR_line_MHz": 7.45}, "Al": {"Vzz_1e21_V_per_m2": 0.99, "asymmetry": 0.19, "isotope": "27Al", "quadrupole_coupling_size_MHz": 3.51, "highest_NQR_line_MHz": 1.05}, "I1": {"Vzz_1e21_V_per_m2": -11.2, "asymmetry": 0.13, "Vzz_axis": "along b", "isotope": "127I", "quadrupole_coupling_size_MHz": 187, "highest_NQR_line_MHz": 55.9}, "I2": {"Vzz_1e21_V_per_m2": -3.79, "asymmetry": 0.58, "Vzz_axis": "towards a neighbouring Sr", "isotope": "127I", "quadrupole_coupling_size_MHz": 63.0, "highest_NQR_line_MHz": 17.9}, "I3": {"Vzz_1e21_V_per_m2": -3.11, "asymmetry": 0.08, "Vzz_axis": "towards a neighbouring Sr", "isotope": "127I", "quadrupole_coupling_size_MHz": 51.7, "highest_NQR_line_MHz": 15.5}}}, "structure": {"cell": {"a": 15.638, "b": 6.604, "c": 9.581, "beta": 108.67}, "sites": [["Sr", "2a", 0, 0, 0], ["Sr", "4i", 0.3537, 0, 0.1558], ["Sr", "4i", 0.3527, 0, 0.6925], ["Al", "2b", 0, 0.5, 0], ["I", "2d", 0, 0.5, 0.5], ["I", "4i", 0.1743, 0, 0.8295], ["I", "4i", 0.1958, 0, 0.3435]], "relaxed_in": "r²SCAN+rVV10", "starting_structure": "a guess, made by putting other elements into another crystal's structure, and relaxing or resizing it with learned potentials"}, "ground_state": {"method": "r²SCAN+rVV10", "program": "dft", "energy_above_hull_meV_per_atom": 16, "magnetic_order": "none"}, "notes_on_the_results": {"notes": ["By Löwdin's projections, I1's p orbital along the axis of Vzz holds 1.85 electrons, and the two across it 1.76 each on average; I2's p orbital along the axis of Vzz holds 1.79 electrons, and the two across it 1.76 each on average; I3's p orbital along the axis of Vzz holds 1.80 electrons, and the two across it 1.77 each on average. These counts move charge from anions to cations, so they compare only between sites with like neighbours, and to about 0.03 electron. In our tests an imbalance of under 0.2 electron followed the gradient poorly.", "The remaining notes are on the crystal's structure and ground state.", "In r²SCAN+rVV10, a gap as narrow as this crystal's is often half the real one, or less."]}, "run_times": {"this_property": ["r²SCAN+rVV10 single point with electric field gradients (11 atoms, 100 k-points): 7 s on 16 vCPUs (AMD EPYC).", "r²SCAN+rVV10 single point (11 atoms, 100 k-points): 19 s on 16 vCPUs (Intel Xeon).", "Together these used 6.9 vCPU-minutes."]}}